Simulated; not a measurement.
{"series": "Cl in place of Co at the grain boundaries of CoAl (CsCl type)", "what_changes": "the boundary", "about": "These values are gathered from the members' own records, and the series may have further members that aren't given here. A pair of members is compared in the methods that have both. The methods disagree on it if two put it in opposite orders, each by more than any stated margin, and it's otherwise too close to tell if one is within that margin. Signs are counted likewise. A percentage is null where the mean size is within the margin. Agreement between methods doesn't show that they're right.", "quantities": [{"quantity": "segregation energy, in eV: the guest's lowest form at the boundary less its lowest in the bulk, so negative where it's bound", "methods_and_checks": ["A guest is kept to its named sort of site, in the bulk too, though it may prefer another. In our tests on 6 cases in conducting compounds, twice the area moved the lowest segregation energy by 0.03 eV on average (3% of the mean size, and at most 0.05 eV), and the change in the work of separation by 0.02 eV on average (2% of the mean size, and at most 0.03 eV). Harder searches on other potentials found a form over 0.05 eV lower, in the bulk or at the boundary, in 1 of 20 random cases, and on the faces in 1 of 20. The wider cells were of NiAl, RuAl and TiN, the searches were in those, ZrN and TaN, and neither had a silicide or an antisite. Too few measurements could be compared to pass or fail our segregation energies in conducting compounds. Against the only one, a loosely measured free energy in NiAl, r²SCAN bound the guest too strongly, by 438% of the measured size."], "members": [{"member": "Σ3 (112)[1-10] symmetric tilt boundary"}, {"member": "Σ5 (310)[001] symmetric tilt boundary"}, {"member": "Σ9 (221)[1-10] symmetric tilt boundary"}]}, {"quantity": "change in the ideal work of separation, in eV for each guest, when the boundary is parted into two free faces, with the guest in its lowest form on or just under either face", "methods_and_checks": ["A guest is kept to its named sort of site, in the bulk too, though it may prefer another. In our tests on 6 cases in conducting compounds, twice the area moved the lowest segregation energy by 0.03 eV on average (3% of the mean size, and at most 0.05 eV), and the change in the work of separation by 0.02 eV on average (2% of the mean size, and at most 0.03 eV). Harder searches on other potentials found a form over 0.05 eV lower, in the bulk or at the boundary, in 1 of 20 random cases, and on the faces in 1 of 20. The wider cells were of NiAl, RuAl and TiN, the searches were in those, ZrN and TaN, and neither had a silicide or an antisite. Too few measurements could be compared to pass or fail our changes to cohesion in conducting compounds. r²SCAN had the right sign for 0 of 2 guests that mechanical tests find to strengthen NiAl's boundaries, or for 2 of 2 with the guest left where the cut finds it. No other compound was checked."], "members": [{"member": "Σ3 (112)[1-10] symmetric tilt boundary"}, {"member": "Σ5 (310)[001] symmetric tilt boundary"}, {"member": "Σ9 (221)[1-10] symmetric tilt boundary"}]}]}